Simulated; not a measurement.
{"formula": "Fe7GaN2", "space_group": "Fm-3m", "property": "magnetocrystalline anisotropy and orbital moments", "method": {"name": "r²SCAN with spin–orbit coupling, by second variation with a local stand-in for r²SCAN's exchange–correlation kernel in the spins' response", "program": "dft", "known_error": "We haven't tested its orbital moments against measurements."}, "notes": ["Orbital moments are means over a site's atoms, within atomic spheres, in second variation, and positive where parallel to the atom's spin.", "The finest k-mesh has 343 points, with 71 empty bands and a smearing of 0.1 eV.", "An element's sites are numbered as they come in the structure.", "The remaining notes are on the crystal's structure and ground state.", "r²SCAN can give a metal moments that are too large, or that the real one lacks, and can choose the wrong order."], "values": {"anisotropy_constant_MJ_per_m3": null, "spin_magnetisation_T": 1.86, "orbital_moments_μB": {"spins along a": {"Fe1": 0.054, "Fe2": 0.054, "N": 0.003}}}, "structure": {"cell": {"a": 7.591}, "sites": [["Fe", "4a", 0, 0, 0], ["Fe", "24d", 0, 0.25, 0.25], ["Ga", "4b", 0.5, 0.5, 0.5], ["N", "8c", 0.25, 0.25, 0.25]], "relaxed_in": "r²SCAN", "starting_structure": "a calculated one from the Materials Project"}, "ground_state": {"method": "r²SCAN", "program": "dft", "energy_above_hull_meV_per_atom": 123, "magnetic_order": "ferromagnetic"}, "notes_on_the_results": {"notes": ["Spin–orbit coupling is added to the collinear state by second variation. In r²SCAN the spin moments within atomic spheres are Fe1 3.18, Fe2 2.32, Ga −0.14, N 0.06 μB.", "The crystal and its order are cubic, so to second order in the coupling no direction is favoured. The fourth-order constant that is left isn't calculated. In a metal it is usually some hundredths of a MJ/m³, but can be much more where an atom has a large orbital moment."]}, "run_times": {"this_property": ["r²SCAN single point with force-theorem magnetic anisotropy (10 atoms, 7×7×7 k-mesh, spin-polarised): 37 s on 4 vCPUs (AMD EPYC)."]}}